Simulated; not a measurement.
{"reaction": "[Cu(NO₂)(H₂O)₅]⁺ + e⁻ ⇌ [Cu(NO₂)(H₂O)₃] + 2 H₂O", "what": "Reduction of Cu(II) with 1 × nitrite, at a net charge of +1, to Cu(I), with no proton", "ligand": {"name": "nitrite", "as_a_neutral_molecule": "HNO₂", "SMILES_without_its_movable_protons,_and_with_its_donors_numbered": "[O-:1][N:3]=[O:2]"}, "about": "An equilibrium in water at 25 °C and infinite dilution, of the sort that decides what wet etches, cleans and polishes dissolve and keep in solution. A complex here has one central atom, and is given in its lowest form found, with whatever number of bound waters that has. Ions and ligands are crossed to fill series, so many of these species would really precipitate, polymerise or react further, or form too slowly to be seen, and none of that is considered.", "series": ["Reduction of M(II) with 1 × nitrite, at a net charge of +1, to M(I), with no proton", "Reduction of Cu(II) with 1 × L, at a net charge of +1, to Cu(I), with no proton", "Reduction of Cu(II) with n × nitrite, at a net charge of +2 − n, to Cu(I), with no proton", "Reduction of Cu(II) with 1 × nitrite, at a net charge of q, to Cu(I), with no proton"], "method": {"solvent": "There are two models of the water, both inside a continuum. The fuller one gives each solute 12 explicit outer waters, beyond any that are bound to its centre. The other has no outer waters. The continuum has no hydrogen bonds, and hydrates small or highly charged ions too weakly, so without outer waters a reaction that neutralises charge is often too favourable by many powers of ten.", "structures": "The learned potential OrbMol-v2, with a cheap continuum and corrections from DFT, searched the number of bound waters, the donors, the protons' places, the shape and the conformation. The lowest forms were then relaxed in B3LYP-D4 by PySCF, in C-PCM water with SMD's radii, with def2-SVP on H to F, def2-TZVP on heavier atoms (less the main groups' f functions), and diffuse functions on N, chalcogens and halogens. They were ranked by their free energy in ωB97M-V, the main method, less 8 kJ/mol for each bound water, which is our estimate of its gain from outer waters. The lowest was given outer waters, as were any close second and any likely form with one or two more bound waters, which may last only among outer ones. The lowest of those was then taken, by that method and the potential's vibrations, or by DFT's own where those were in doubt. It's used in every method. The model with no outer waters uses the form from which that cluster was begun, which needn't be its own lowest. Except under its clusters, a species is described below as it is with no outer waters.", "outer_waters": "The learned potential searched about 250 arrangements of the outer waters on that form, and B3LYP-D4 relaxed the whole of the likeliest cluster in which the solute keeps its protons and ligands. Its vibrations are from one-sided differences of DFT's forces, less the potential's estimate of their anharmonic error. A solute X has the chemical potential of X(H₂O)₁₂, less that of (H₂O)₁₂ at a twelfth of the liquid's concentration. One minimum so stands for the liquid's many arrangements. Bound waters may come off as it relaxes, which leaves more than 12 outer ones, and those further ones are subtracted at water's own chemical potential. The solute's conformation isn't searched again among the waters, so it may keep an inner hydrogen bond that they would really open. A free ligand, or an ion with only water's ligands, usually has the mean of two or three independent searches. Any CCSD(T) value with outer waters is ωB97M-V's, plus what CCSD(T) changes in the reaction without them, in which each proton is for this counted as H₃O⁺ less H₂O. There is none if a species has another form among the waters.", "free_energies": "All methods share the terms for nuclear motion: a rigid rotor with B3LYP-D4's unscaled harmonic vibrations, from differences of its forces, with Grimme's free-rotor entropy for modes under about 100 cm⁻¹. Small imaginary wavenumbers, which waters' nearly free turns often give, count as real. The terms include the spin's multiplicity and the symmetry number, which for a complex and its clusters is that of its donors on the nearest ideal polyhedron, halved if it's chiral and its ligand isn't. A linear complex has the whole molecule's, if that is larger. Other forms, conformers and orbital degeneracy aren't counted. Solutes are at 1 mol/L, and water is the pure liquid.", "energies": "Final energies are single points by PySCF, in the def2-TZVPD basis with density fitting, in SMD's continuum of water at 25 °C, with SMD18's radii for Br and I and at least 2 Å for each metal. Elements past Kr have def2's scalar-relativistic core potentials, and there is no other relativity, no spin–orbit coupling and no counterpoise correction. The second continuum is C-PCM, with 1.2 times the van der Waals radii (1.32 Å for H, and at least 2.4 Å for metals) and no surface tensions. The values in a vacuum are on the same structures. There most ions with two or more negative charges don't bind their last electrons, which only the basis holds in. Open shells are unrestricted. Several fillings of the centre's open shell were tried where its levels lie close.", "water": "With outer waters, a water molecule's chemical potential is the step from (H₂O)₁₂ to (H₂O)₁₃, by the means of about 16 searches of each. Without them, it's that of one molecule in the continuum, at 55.34 mol/L.", "protons": "With outer waters, the proton's chemical potential is calculated, as the step from (H₂O)₁₂ to H⁺(H₂O)₁₂. Without them it isn't calculated: its hydration free energy is −1112.5 kJ/mol, which Tissandier and colleagues derived from measurements (as given by Kelly, Cramer and Truhlar, J. Phys. Chem. B 111, 408).", "electrons": "The electron is at the standard hydrogen electrode, with H₂ gas at 1 bar calculated in the same method.", "properties": "Charges, spins and Wiberg's bond orders are of ωB97M-V's orbitals in SMD, in intrinsic atomic orbitals that are built on the free atoms' Hartree–Fock orbitals. The frontier levels are that calculation's too, where the lowest empty one is often a diffuse state, and the dipole is about the centre of mass.", "tests": "Of 464 species that were searched again with twice the starts, 13 came out over 14 kJ/mol lower with outer waters, which is 2.5 powers of ten in a constant, and 13 as much higher. The largest fall was 25 kJ/mol. Of 925 searches of outer waters on ions that had several, 1 ended over 25 kJ/mol above their middle one, or the lower of two. Such a stray is left out, but wouldn't be noticed in a complex with a ligand, which nearly always has only one. In 189 reactions with no outer waters, ωB97M-V/def2-QZVPPD was 2.9 kJ/mol from the main method on average (4.2% of their free energies' mean size). In 189 reactions with no outer waters, ωB97M-V by Psi4 was 0.9 kJ/mol from the main method on average (1.3% of their free energies' mean size).", "runs": "The runs below include those on rival forms, whose warnings needn't apply to the forms that are used."}, "results": [{"model": "with 12 outer waters", "equation": "[Cu(NO₂)(H₂O)₅]⁺ + e⁻ ⇌ [Cu(NO₂)(H₂O)₃] + 2 H₂O", "known_error": "Against 76 potentials that were measured, or follow from measured constants, ωB97M-V's values with 12 outer waters were 0.20 V off on average (34% of their mean size), with a mean error of +0.12. The other methods' average misses were: PBE0-D3(BJ) 0.19, r²SCAN-D4 0.31, CCSD(T) 0.08 (on 12). Between like-charged cases that differ only in the ion or the ligand, the 104 changes were off by 35% of their measured mean size, and 96% of the 83 of 0.2 V or more had the right sign. Within one oxidation state, the 46 changes were off by 14% of their measured mean size, and 100% of the 35 of 0.2 V or more had the right sign. The check of ωB97M-V, whose marks were 0.3 V, 50% and 85%, was passed. For the 4 with this case's charges, the mean error was +0.19. For the 12 with this ion, the mean error was −0.09, with a standard deviation of 0.09. Too few have this ligand to give an error for those.", "scatter": "Independent searches of one solute's outer waters scatter by about 6 kJ/mol, which here is a standard deviation of about 0.08 in the value.", "standard potential against the hydrogen electrode, in V": {"ωB97M-V": 0.16, "PBE0-D3(BJ)": 0.27, "r²SCAN-D4": 0.11}, "agreement": "The 3 methods agree in sign, and span 0.16, or 100% of ωB97M-V's value. They share the structures and the model of the water, whose errors aren't in that spread."}, {"model": "with no outer waters", "equation": "[Cu(NO₂)(H₂O)₅]⁺ + e⁻ ⇌ [Cu(NO₂)(H₂O)₃] + 2 H₂O", "known_error": "Against 76 potentials that were measured, or follow from measured constants, ωB97M-V's values with no outer waters were 0.47 V off on average (83% of their mean size), with a mean error of +0.43. The other methods' average misses were: PBE0-D3(BJ) 0.36, r²SCAN-D4 0.27, LC-ωPBE-D3(BJ) 0.44, CCSD(T) 0.29 (on 12). Between like-charged cases that differ only in the ion or the ligand, the 104 changes were off by 29% of their measured mean size, and 99% of the 83 of 0.2 V or more had the right sign. Within one oxidation state, the 46 changes were off by 18% of their measured mean size, and 100% of the 35 of 0.2 V or more had the right sign. The check of ωB97M-V, whose marks were 0.3 V, 50% and 85%, was missed. For the 4 with this case's charges, the mean error was +0.48. For the 12 with this ion, the mean error was +0.38, with a standard deviation of 0.18. Too few have this ligand to give an error for those.", "standard potential against the hydrogen electrode, in V": {"ωB97M-V": 0.64, "PBE0-D3(BJ)": 0.45, "r²SCAN-D4": 0.25, "LC-ωPBE-D3(BJ)": 0.7}, "agreement": "The 4 methods agree in sign, and span 0.45, or 70% of ωB97M-V's value. They share the structures and the model of the water, whose errors aren't in that spread.", "in_another_continuum": {"ωB97M-V in C-PCM": 0.68}}], "free_energy's_parts_kJ_per_mol, with H₂ as the reductant": {"ωB97M-V energy in a vacuum": 1003.2, "ωB97M-V SMD solvation": 130.7, "the protons' cited hydration": -1112.5, "B3LYP-D4 nuclear motion, with spin and symmetry": -83.3, "total with no outer waters": -62.0, "ωB97M-V change to the model with outer waters": 46.7, "total with 12 outer waters": -15.3}, "species": [{"species": "[Cu(NO₂)(H₂O)₅]⁺", "spin": "doublet", "spins_tried": ["doublet"], "ωB97M-V_⟨S²⟩": 0.752, "coordination_number": 6, "shape": "octahedral", "opposite_each_other": ["H₂O and H₂O", "H₂O and H₂O", "H₂O and N of NO₂"], "bonds_to_the_centre": [{"donor": "N of NO₂", "B3LYP-D4_lengths_Å": [2.03], "ωB97M-V_bond_orders": [0.3]}, {"donor": "H₂O", "B3LYP-D4_lengths_Å": [2.036, 2.069, 2.069, 2.314, 2.323], "ωB97M-V_bond_orders": [0.15, 0.15, 0.15, 0.07, 0.07]}], "ωB97M-V_charges_e": {"Cu": 1.38, "NO₂": -0.7, "H₂O, on average": 0.06}, "ωB97M-V_spin_on_the_centre": 0.74, "most_positive_proton": {"on": "O", "ωB97M-V_charge_e": 0.44, "B3LYP-D4_bond_length_Å": 0.972}, "ωB97M-V_levels_eV": {"highest filled": -9.898, "lowest empty": -1.023}, "ωB97M-V_dipole_D": 9.24, "ωB97M-V_SMD_solvation_energy_kJ_per_mol": -338.1, "B3LYP-D4_zero_point_energy_kJ_per_mol": 349.9, "symmetry_number": 4, "searched": {"relaxations by the learned potential": 176, "constitutions ranked by DFT": 31, "forms that DFT began to relax": 9}, "other_forms": [{"form": "[Cu(NO₂)(H₂O)₄]⁺", "spin": "doublet", "shape": "square pyramidal", "donors": {"N of NO₂": 1, "H₂O": 4}, "free_energy_above_it_with_no_outer_waters_kJ_per_mol": {"ωB97M-V": 0.2, "PBE0-D3(BJ)": -3.5, "r²SCAN-D4": -1.3, "LC-ωPBE-D3(BJ)": -5.9}}, {"form": "[Cu(NO₂)(H₂O)₃]⁺", "spin": "doublet", "shape": "square planar", "donors": {"N of NO₂": 1, "H₂O": 3}, "free_energy_above_it_with_no_outer_waters_kJ_per_mol": {"ωB97M-V": 16.7, "PBE0-D3(BJ)": 9.8, "r²SCAN-D4": 15.0, "LC-ωPBE-D3(BJ)": 6.2}}], "B3LYP-D4_harmonic_wavenumbers_cm⁻¹": "31 51 70 71 74 79 102 107 129 134 140 145 154 155 207 222 255 259 278 302 327 339 358 363 413 427 444 504 560 572 640 677 700 836 1412 1453 1564 1573 1575 1577 1579 3641 3657 3738 3762 3764 3787 3793 3812 3839 3841", "B3LYP-D4_atoms_Å": "Cu 0.000 0.000 0.000; O 0.384 -0.266 2.806; N 0.335 -0.933 1.771; O 0.487 -2.156 1.799; O -0.313 0.891 -1.803; O -0.016 -1.851 -0.924; O 2.268 0.309 -0.394; O -0.075 1.806 1.007; O -2.296 -0.163 0.236; H 2.784 0.374 0.425; H -2.618 0.278 1.038; H 0.272 -2.490 -0.243; H 0.324 1.598 -1.999; H 0.618 2.427 0.726; H -1.190 1.306 -1.868; H 2.656 -0.443 -0.868; H 0.131 1.580 1.936; H 0.623 -1.929 -1.652; H -2.592 -1.083 0.325", "its_clusters_with_outer_waters": [{"hydrogen_bonds_given_to_the_outer_waters": 8, "hydrogen_bonds_taken_from_them": 5, "ωB97M-V_charge_on_them_e": 0.39, "B3LYP-D4_bonds_to_the_centre_Å": {"N of NO₂": [2.065], "H₂O": [2.006, 2.012, 2.022, 2.424, 2.513]}, "ωB97M-V_chemical_potential_less_that_with_no_outer_waters_kJ_per_mol": -21.9}], "the_first_cluster's_B3LYP-D4_atoms_Å": "Cu 0.000 0.000 0.000; O 0.977 -0.840 2.569; N 0.905 -1.236 1.384; O 1.359 -2.331 1.088; O -0.883 1.368 -1.199; O 0.348 -1.654 -1.860; O 1.778 0.770 -0.542; O -0.365 1.494 1.875; O -1.695 -1.042 0.257; H 2.317 1.230 0.169; H -2.136 -1.044 1.156; H 0.122 -2.525 -1.501; H -0.404 2.235 -1.217; H 0.137 2.340 1.791; H -1.805 1.593 -0.896; H 2.359 0.086 -0.950; H 0.140 0.922 2.484; H 1.322 -1.664 -1.973; H -2.409 -0.876 -0.407; O 0.979 3.820 1.403; H 0.809 4.629 1.908; H 0.657 3.990 0.482; O -2.953 -1.053 2.596; H -3.085 -0.082 2.667; H -2.302 -1.288 3.299; O -3.018 1.686 2.251; H -2.026 1.712 2.204; H -3.281 2.395 2.857; O 3.386 0.442 3.453; H 3.237 0.853 4.319; H 2.590 -0.100 3.294; O 0.014 3.924 -1.127; H -0.921 4.251 -1.209; H 0.508 4.319 -1.861; O -2.632 4.498 -1.178; H -3.002 3.602 -1.006; H -3.007 4.770 -2.029; O 3.102 -1.258 -1.829; H 3.631 -1.060 -2.617; H 3.640 -1.874 -1.305; O -3.411 1.930 -0.453; H -3.735 1.085 -0.832; H -3.396 1.823 0.528; O -3.581 -0.565 -1.662; H -4.230 -1.253 -1.874; H -2.942 -0.536 -2.420; O -1.486 -0.247 -3.401; H -1.269 0.529 -2.844; H -0.854 -0.910 -3.045; O -0.998 -1.829 4.407; H -0.211 -1.547 3.901; H -0.964 -1.313 5.228; O 3.158 2.122 1.261; H 2.477 2.808 1.440; H 3.240 1.596 2.091"}, {"species": "[Cu(NO₂)(H₂O)₃]", "spin": "singlet", "coordination_number": 4, "shape": "irregular, and nearest to tetrahedral", "bonds_to_the_centre": [{"donor": "N of NO₂", "B3LYP-D4_lengths_Å": [1.944], "ωB97M-V_bond_orders": [0.31]}, {"donor": "H₂O", "B3LYP-D4_lengths_Å": [2.098, 2.106, 2.495], "ωB97M-V_bond_orders": [0.11, 0.1, 0.04]}], "ωB97M-V_charges_e": {"Cu": 0.73, "NO₂": -0.83, "H₂O, on average": 0.03}, "most_positive_proton": {"on": "O", "ωB97M-V_charge_e": 0.433, "B3LYP-D4_bond_length_Å": 0.971}, "ωB97M-V_levels_eV": {"highest filled": -8.665, "lowest empty": 0.618}, "ωB97M-V_dipole_D": 13.25, "ωB97M-V_SMD_solvation_energy_kJ_per_mol": -145.9, "B3LYP-D4_zero_point_energy_kJ_per_mol": 215.9, "symmetry_number": 3, "searched": {"relaxations by the learned potential": 176, "constitutions ranked by DFT": 23, "forms that DFT began to relax": 9}, "other_forms": [{"form": "[Cu(NO₂)(H₂O)₂]", "spin": "singlet", "shape": "T-shaped", "donors": {"N of NO₂": 1, "H₂O": 2}, "free_energy_above_it_with_no_outer_waters_kJ_per_mol": {"ωB97M-V": -2.9, "PBE0-D3(BJ)": -3.2, "r²SCAN-D4": 5.7, "LC-ωPBE-D3(BJ)": -4.3}}, {"form": "[Cu(NO₂)(H₂O)]", "spin": "singlet", "shape": "linear", "donors": {"N of NO₂": 1, "H₂O": 1}, "free_energy_above_it_with_no_outer_waters_kJ_per_mol": {"ωB97M-V": -6.1, "PBE0-D3(BJ)": -7.9, "r²SCAN-D4": 6.2, "LC-ωPBE-D3(BJ)": -10.9}}], "B3LYP-D4_harmonic_wavenumbers_cm⁻¹": "32 41 54 60 69 82 88 90 153 231 250 259 285 338 350 383 394 403 504 537 692 838 1314 1394 1580 1583 1584 3519 3757 3758 3816 3829 3830", "B3LYP-D4_atoms_Å": "Cu 0.000 0.000 0.000; O -0.125 -0.791 -2.664; N -0.563 -1.071 -1.522; O -1.339 -2.036 -1.423; O 1.459 -0.342 1.479; O 1.408 1.284 -1.611; O -0.858 1.603 1.046; H 1.182 -0.096 2.377; H 1.745 -1.267 1.551; H 0.995 2.148 -1.763; H 0.967 0.680 -2.248; H -0.776 1.535 2.012; H -1.808 1.726 0.885", "forms_compared_with_outer_waters": {"about": "Each is from its own search, and as DFT left it. Their free energies are by ωB97M-V and the learned potential's vibrations, and are unsure by about 10 kJ/mol. ", "forms": [{"form": "[Cu(NO₂)(H₂O)₃]", "spin": "singlet", "shape": "tetrahedral", "donors": {"N of NO₂": 1, "H₂O": 3}, "free_energy_kJ_per_mol": 0}, {"form": "[Cu(NO₂)(H₂O)]", "spin": "singlet", "shape": "linear", "donors": {"N of NO₂": 1, "H₂O": 1}, "free_energy_kJ_per_mol": 16}]}, "its_clusters_with_outer_waters": [{"hydrogen_bonds_given_to_the_outer_waters": 5, "hydrogen_bonds_taken_from_them": 5, "ωB97M-V_charge_on_them_e": 0.04, "B3LYP-D4_bonds_to_the_centre_Å": {"N of NO₂": [1.941], "H₂O": [2.074, 2.139, 2.472]}, "ωB97M-V_chemical_potential_less_that_with_no_outer_waters_kJ_per_mol": -0.3}], "the_first_cluster's_B3LYP-D4_atoms_Å": "Cu 0.000 0.000 0.000; O -0.898 -0.853 -2.495; N -0.955 -1.105 -1.278; O -1.659 -2.086 -0.929; O 1.729 -0.241 1.119; O 0.570 1.501 -1.879; O -0.733 1.580 1.241; H 1.821 0.584 1.670; H 1.611 -1.013 1.720; H -0.093 2.197 -1.655; H 0.102 0.845 -2.431; H 0.077 1.920 1.694; H -1.260 1.117 1.939; O 1.895 1.727 4.975; H 2.758 1.456 5.323; H 1.384 0.885 4.867; O 2.130 -3.395 -0.259; H 2.668 -4.196 -0.341; H 2.735 -2.652 -0.487; O -1.539 -2.398 1.848; H -1.610 -2.316 0.869; H -0.584 -2.562 2.016; O 3.549 3.300 0.631; H 3.502 2.700 -0.160; H 4.476 3.274 0.912; O 3.619 -1.019 -0.628; H 3.017 -0.687 0.086; H 4.486 -1.120 -0.207; O -3.043 -3.560 -2.907; H -2.549 -3.030 -2.242; H -3.494 -4.242 -2.387; O 0.400 -0.533 4.546; H 0.837 -1.145 3.932; H -0.444 -0.301 4.092; O -1.343 3.211 -0.884; H -1.241 2.739 -0.026; H -1.079 4.126 -0.706; O 3.295 1.674 -1.558; H 2.323 1.642 -1.718; H 3.524 0.751 -1.319; O -1.897 -0.033 3.066; H -2.775 0.039 3.470; H -1.870 -0.916 2.601; O 1.717 2.147 2.284; H 1.919 2.133 3.249; H 2.430 2.635 1.803; O 1.223 -2.684 2.205; H 1.649 -3.187 2.915; H 1.578 -3.058 1.355"}], "run_times": ["a search by a learned potential (OrbMol-v2, with a cheap continuum), with single points and forces by B3LYP-D4 in C-PCM water in PySCF, 2 runs (13 to 19 atoms): 194 to 529 s each on 8 vCPUs (AMD EPYC, Intel Xeon).", "relaxation of the likeliest forms by B3LYP-D4 in C-PCM water, in PySCF, 2 runs (13 to 19 atoms): 543 to 985 s each on 8 vCPUs (AMD EPYC).", "a search by a learned potential (OrbMol-v2, with a cheap continuum), with single points by B3LYP-D4 in C-PCM water in PySCF (3 atoms): 18 s on 8 vCPUs (AMD EPYC).", "relaxation of the likeliest forms by B3LYP-D4 in C-PCM water, in PySCF (3 atoms): 17 s on 4 vCPUs (AMD EPYC).", "vibrations by B3LYP-D4 in C-PCM water, in PySCF, 4 runs (2 to 10 atoms): 5 to 194 s each on 4 vCPUs (AMD EPYC).", "def2-TZVPD single points in PySCF, in four functionals in SMD water, and in ωB97M-V also in C-PCM and a vacuum, 10 runs (2 to 19 atoms): 5 to 895 s each on 4 vCPUs (AMD EPYC, Intel Xeon).", "vibrations by B3LYP-D4 in C-PCM water, in PySCF, 4 runs (13 to 19 atoms): 98 to 534 s each on 16 vCPUs (AMD EPYC, Intel Xeon).", "a search of outer waters by a learned potential (OrbMol-v2, with a cheap continuum), 3 runs (43 to 55 atoms): 695 to 920 s each on 32 vCPUs (AMD EPYC, Intel Xeon).", "relaxation with outer waters by B3LYP-D4 in C-PCM water, in PySCF, 3 runs (43 to 55 atoms): 761 to 1,480 s each on 16 vCPUs (AMD EPYC).", "vibrations with outer waters by B3LYP-D4 in C-PCM water, in PySCF, 5 runs (49 to 55 atoms): 1,634 to 2,362 s each on 32 vCPUs (AMD EPYC).", "def2-TZVPD single points in PySCF, in three functionals in SMD water (55 atoms): 1,116 s on 32 vCPUs (AMD EPYC).", "def2-TZVPD single points in PySCF, in three functionals in SMD water, 2 runs (43 to 49 atoms): 987 to 1,289 s each on 16 vCPUs (AMD EPYC).", "relaxation by B3LYP-D4 in C-PCM water, in PySCF (2 atoms): 17 s on 4 vCPUs (AMD EPYC)."]}